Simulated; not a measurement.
{"formula": "C15H20O3", "space_group": "P-1", "property": "relaxed structure and formation energy", "method": {"name": "r²SCAN+rVV10", "program": "dft", "known_error": "On molecular and organic crystals with hydrogen in our tests, none with a Hubbard U, it put 14 formation energies 0.1 eV per atom below their measured enthalpies, and made volumes 5% too small, on average. Its competing phases and elements may have used any of our builds. Put on one zero, their energies agreed within 0.13 meV per atom in nine of ten, but about one magnetic run in fifty ended in another state."}, "notes": ["The hull is built from a list of measured and predicted phases of these elements, in the same method. Most of those were relaxed by a learned potential and then loosely by DFT, which in a few left the potential's cell as it was.", "The formation energy leaves out zero-point energy, which matters with so much hydrogen.", "The cohesive energy is relative to free atoms, and not to free molecules.", "An organic compound can lie far above the hull and still keep, since its bonds change only over high barriers.", "The groups are judged by their atoms' distances, and leave out bonds to metals.", "A label such as C1 counts that element's sites, in the structure's order.", "The formation energy is relative to graphite, H₂ molecules and O₂ molecules.", "Our list of phases has no other structure of this formula, so none was compared.", "In a crystal of molecules, the gap in r²SCAN+rVV10 was typically 35 to 45% narrower than by G₀W₀ in our tests."], "values": {"formation_energy_eV_per_atom": -0.247, "energy_above_hull_meV_per_atom": 124, "cohesive_energy_eV_per_atom": 4.74, "band_gap_eV": 4.44, "gap_is_direct": false, "least_direct_gap_eV": 4.49, "density_g_per_cm3": 1.37, "volume_Å3_per_atom": 7.92, "magnetic_order": "none", "covalent_groups_of_non_metals_per_formula_unit": {"C15H20O3": 1}, "dimensions_of_bonding": 0, "is_polar": false, "nearest_neighbours_Å": {"H–O": 0.97, "C–H": 1.08, "C–O": 1.22, "C–C": 1.39}, "neighbours": {"C1 and C7": "3 C at 1.40 to 1.53 Å", "C2, C5, C6 and C9": "2 H at 1.09 to 1.10 Å (106 to 108° apart) and 2 C at 1.52 to 1.54 Å (C–C–C 110 to 112°)", "C3": "1 O at 1.43 Å and 3 C (1 at 1.53 and 2 at 1.54 Å)", "C4, C10, C11 and C12": "1 H at 1.08 to 1.09 Å and 2 C at 1.39 to 1.40 Å (C–C–C 119 to 122°)", "C8": "1 H at 1.09 Å, 1 O at 1.46 Å and 2 C at 1.52 and 1.54 Å", "C13 and C15": "3 H at 1.09 to 1.10 Å and 1 C at 1.49 to 1.51 Å", "C14": "2 O at 1.22 and 1.34 Å (124° apart) and 1 C at 1.49 Å", "H1, H2, H3, H4, H5, H6, H7, H8, H9, H10, H11, H13, H14, H15, H16, H17, H18, H19 and H20": "1 C at 1.08 to 1.10 Å", "H12": "1 O at 0.97 Å, facing 1 O at 1.91 Å (O–H···O 158°)", "O1": "2 C at 1.34 and 1.46 Å (117° apart)", "O2": "1 H at 0.97 Å and 1 C at 1.43 Å", "O3": "1 C at 1.22 Å"}, "lowest_mixture_of_other_formulas": [{"formula": "CH4", "space_group": "I-43m", "share_of_atoms": 0.461, "formation_energy_eV_per_atom": -0.258, "structure_is_from": "the Materials Project"}, {"formula": "C", "share_of_atoms": 0.303}, {"formula": "H2O", "space_group": "R-3", "share_of_atoms": 0.237, "formation_energy_eV_per_atom": -1.067, "structure_is_from": "the Materials Project"}], "energy_above_that_mixture_meV_per_atom": 124}, "structure": {"cell": {"a": 5.829, "b": 7.531, "c": 14.903, "alpha": 96.27, "beta": 93.87, "gamma": 111.18}, "sites": [["C", "2i", 0.0141, 0.0063, 0.3171], ["C", "2i", 0.0236, 0.4647, 0.1749], ["C", "2i", 0.0579, 0.1814, 0.7487], ["C", "2i", 0.0678, 0.7954, 0.5599], ["C", "2i", 0.052, 0.6304, 0.1207], ["C", "2i", 0.0706, 0.3467, 0.6943], ["C", "2i", 0.145, 0.9678, 0.6197], ["C", "2i", 0.1292, 0.8212, 0.1829], ["C", "2i", 0.1548, 0.5406, 0.7545], ["C", "2i", 0.1594, 0.3513, 0.4395], ["C", "2i", 0.2448, 0.1544, 0.3187], ["C", "2i", 0.3174, 0.3251, 0.3782], ["C", "2i", 0.3513, 0.2188, 0.0452], ["C", "2i", 0.3624, 0.0656, 0.0989], ["C", "2i", 0.3938, 0.115, 0.6089], ["H", "2i", 0.042, 0.672, 0.8706], ["H", "2i", 0.124, 0.3943, 0.9192], ["H", "2i", 0.1143, 0.6863, 0.3406], ["H", "2i", 0.1649, 0.6537, 0.7131], ["H", "2i", 0.192, 0.7786, 0.5114], ["H", "2i", 0.1906, 0.3478, 0.6413], ["H", "2i", 0.1909, 0.6421, 0.0735], ["H", "2i", 0.2049, 0.484, 0.2096], ["H", "2i", 0.2132, 0.4836, 0.4867], ["H", "2i", 0.1884, 0.1632, 0.9949], ["H", "2i", 0.337, 0.3369, 0.0911], ["H", "2i", 0.306, 0.1209, 0.8242], ["H", "2i", 0.3125, 0.8552, 0.2189], ["H", "2i", 0.341, 0.5739, 0.7883], ["H", "2i", 0.3748, 0.1382, 0.273], ["H", "2i", 0.378, 0.1864, 0.5499], ["H", "2i", 0.4707, 0.224, 0.6683], ["H", "2i", 0.4965, 0.4364, 0.3762], ["H", "2i", 0.5235, 0.0433, 0.5958], ["H", "2i", 0.518, 0.2716, 0.0118], ["O", "2i", 0.1429, 0.9714, 0.1272], ["O", "2i", 0.2973, 0.2308, 0.7975], ["O", "2i", 0.4519, 0.968, 0.8831]], "relaxed_in": "r²SCAN+rVV10", "before_relaxation": {"source": "a measured one from the Crystallography Open Database", "space_group": "P-1", "cell": {"a": 5.986, "b": 7.656, "c": 15.552, "alpha": 95.62, "beta": 92.77, "gamma": 110.94}, "sites": [["C", "2i", 0.0252, 0.0158, 0.3183], ["C", "2i", 0.0315, 0.4859, 0.179], ["C", "2i", 0.0463, 0.1662, 0.7456], ["C", "2i", 0.052, 0.7926, 0.5625], ["C", "2i", 0.0588, 0.6505, 0.1272], ["C", "2i", 0.0628, 0.3329, 0.6947], ["C", "2i", 0.1302, 0.9585, 0.6204], ["C", "2i", 0.1331, 0.8361, 0.1867], ["C", "2i", 0.1405, 0.5215, 0.7523], ["C", "2i", 0.1699, 0.3463, 0.4365], ["C", "2i", 0.2503, 0.1581, 0.3195], ["C", "2i", 0.3226, 0.3216, 0.3776], ["C", "2i", 0.3415, 0.2182, 0.0464], ["C", "2i", 0.3574, 0.0749, 0.1025], ["C", "2i", 0.3767, 0.0992, 0.6094], ["H", "2i", 0.0277, 0.6312, 0.8598], ["H", "2i", 0.0924, 0.3713, 0.9058], ["H", "2i", 0.0928, 0.6915, 0.3356], ["H", "2i", 0.1452, 0.6202, 0.717], ["H", "2i", 0.1537, 0.7756, 0.5218], ["H", "2i", 0.1766, 0.3413, 0.6515], ["H", "2i", 0.179, 0.6583, 0.0866], ["H", "2i", 0.187, 0.4997, 0.2064], ["H", "2i", 0.2159, 0.4559, 0.4753], ["H", "2i", 0.2379, 0.1558, 0.9948], ["H", "2i", 0.2777, 0.3018, 0.0774], ["H", "2i", 0.2813, 0.1168, 0.8122], ["H", "2i", 0.2919, 0.8629, 0.2166], ["H", "2i", 0.3008, 0.5513, 0.7799], ["H", "2i", 0.3555, 0.1427, 0.28], ["H", "2i", 0.3654, 0.1704, 0.563], ["H", "2i", 0.4384, 0.1831, 0.6623], ["H", "2i", 0.4738, 0.4139, 0.3766], ["H", "2i", 0.4829, 0.0334, 0.5961], ["H", "2i", 0.4988, 0.2891, 0.0308], ["O", "2i", 0.1456, 0.9854, 0.1333], ["O", "2i", 0.2786, 0.2089, 0.7899], ["O", "2i", 0.4631, 0.9555, 0.8808]]}}, "measured": ["Measured at an unlisted temperature: a = 5.986 Å, b = 7.656 Å, c = 15.552 Å, α = 95.62°, β = 92.77° and γ = 110.94° (Acta Crystallographica E, 2006; COD 2211009). The relaxed volume is 8.7% smaller. In the measured cell, the relaxed fractional coordinates put every atom but H within 0.19 Å of its measured place, and every H within 0.40 Å. A measured place of H is often rough, above all where it was found with X-rays, which hardly see H and put it too near the atom that it is bonded to."], "notes_on_the_results": {"notes": ["DFT reaches this structure both by itself and after a learned potential has taken the relaxation's first steps. No distortion of lower symmetry was looked for, except any that an order of spins or orbitals brings, so the crystal may be unstable against one.", "Its volume ends 9% smaller than in the measured structure from which it began. The calculation leaves out thermal and zero-point expansion.", "The strongest bonds, judged by their lengths, form separate C₁₅H₂₀O₃ groups, and the shortest contact between those is H–O at 1.91 Å. Between atoms other than H it is O–O at 2.84 Å.", "No moments survive from a start with parallel spins.", "The band gap is indirect, from the zone-boundary point k = (−0.5, 0.5, 0.5) to a point near k = (0.04, 0.33, −0.29). The least direct gap lies at the zone-boundary point k = (−0.5, 0.5, 0.5). Here k is in the reciprocal axes of the conventional cell."]}, "run_times": {"relaxation_and_ground_state": ["The learned potential PET-MAD, first guess at the structure, which DFT may not use (76 atoms): 60 s on 4 vCPUs (AMD EPYC).", "r²SCAN+rVV10 single point, 2 runs (76 atoms, 18 k-points, spin-polarised): 14 to 16 s each on 16 vCPUs (AMD EPYC).", "r²SCAN+rVV10 relaxation, 3 runs (76 atoms): from 28 s (12 k-points, 15 steps) to 68 s (18 k-points, 14 steps) on 16 vCPUs, summing to 2.2 min.", "r²SCAN+rVV10 single point with band energies, 3 runs (76 atoms, 18 k-points): from 13 s (bands at 38 k-points) to 27 s (bands at 80 k-points) on 16 vCPUs (AMD EPYC), summing to 55 s.", "Together these used 62 vCPU-minutes."]}}